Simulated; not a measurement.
{"formula": "C14H32Cl8Fe2N4O6", "space_group": "P-1", "property": "Bader charges", "method": {"name": "r²SCAN+rVV10, with Bader's analysis of the density", "program": "our DFT code", "known_error": "In our tests on over 100 crystals, our DFT code's and VASP's mean charges of an element differed by 0.01 e in the median, and by about 0.3 e at most, in perchlorates, where our DFT code's match a calculation with all the electrons."}, "notes": ["Sites are numbered by element in the order of the structure's list, and are given only where an element's atoms differ by 0.05 e or more.", "A Bader charge is not an oxidation state: in a salt it's usually smaller, and in an alloy it also counts how the atoms share the space.", "Our own script averages the atoms' charges, and gives any maximum of the density on a bond between two like atoms of a non-metal or metalloid to those atoms.", "The remaining notes are on the crystal's structure and ground state.", "Without a U, the gap in r²SCAN+rVV10 of a compound with moments on an open d shell can be several times too narrow.", "r²SCAN+rVV10 can choose the wrong magnetic order, or give one to a crystal that really has none."], "values": {"mean_charges_e": {"N": -1.08, "H": 0.22, "Fe": 1.7, "C": 0.47, "O": -1.24, "Cl": -0.66}, "charges_of_unlike_sites_e": {"H1": 0.61, "H2": 0.11, "H3": 0.11, "H4": 0.54, "H5": 0.1, "H6": 0.11, "H7": 0.09, "H8": 0.63, "H9": 0.1, "H10": 0.11, "H11": 0.09, "H12": 0.48, "H13": 0.11, "H14": 0.11, "H15": 0.1, "H16": 0.11, "C1": 0.25, "C2": 0.27, "C3": 0.25, "C4": 0.26, "C5": 0.27, "C6": 0.25, "C7": 1.74, "Cl1": -0.66, "Cl2": -0.68, "Cl3": -0.65, "Cl4": -0.63}, "mean_basin_volumes_Å3": {"N": 8.7, "H": 4.8, "Fe": 8.8, "C": 7.5, "O": 16.0, "Cl": 31.8}}, "structure": {"cell": {"a": 7.321, "b": 8.849, "c": 10.93, "alpha": 78.7, "beta": 76.2, "gamma": 88.97}, "sites": [["N", "2i", 0.0934, 0.2463, 0.3609], ["N", "2i", 0.1925, 0.2131, 0.1344], ["H", "2i", -0.0144, 0.2306, 0.6756], ["H", "2i", -0.0258, 0.4491, 0.2852], ["H", "2i", -0.0078, 0.031, 0.1726], ["H", "2i", 0.0465, 0.255, 0.4581], ["H", "2i", 0.1171, 0.4402, 0.0704], ["H", "2i", 0.0957, 0.7803, 0.8604], ["H", "2i", 0.0517, 0.9643, 0.6088], ["H", "2i", 0.1889, 0.7273, 0.3796], ["H", "2i", 0.189, 0.7983, 0.6375], ["H", "2i", 0.2055, 0.4735, 0.3055], ["H", "2i", 0.2615, 0.0619, 0.4163], ["H", "2i", 0.2367, 0.2009, 0.0401], ["H", "2i", 0.3447, 0.4216, 0.1019], ["H", "2i", 0.3073, 0.0066, 0.2096], ["H", "2i", 0.3818, 0.243, 0.3552], ["H", "2i", 0.4669, 0.1677, 0.1559], ["Fe", "2i", 0.3658, 0.3169, 0.7435], ["C", "2i", 0.0037, 0.8522, 0.8101], ["C", "2i", 0.053, 0.8495, 0.6663], ["C", "2i", 0.1138, 0.4016, 0.2743], ["C", "2i", 0.1981, 0.3818, 0.1362], ["C", "2i", 0.2763, 0.1661, 0.3427], ["C", "2i", 0.3246, 0.1288, 0.2081], ["C", "2i", 0.3989, 0.5102, 0.4923], ["O", "2i", 0.0768, 0.7897, 0.3891], ["O", "2i", 0.2704, 0.4368, 0.5784], ["O", "2i", 0.3804, 0.6003, 0.3918], ["Cl", "2i", 0.0599, 0.2526, 0.8636], ["Cl", "2i", 0.3465, 0.5669, 0.7989], ["Cl", "2i", 0.3891, 0.1007, 0.6492], ["Cl", "2i", 0.4628, 0.7732, 0.1091]], "relaxed_in": "r²SCAN+rVV10", "starting_structure": "a measured one from the Crystallography Open Database"}, "ground_state": {"method": "r²SCAN+rVV10", "program": "our DFT code", "energy_above_hull_meV_per_atom": 143, "magnetic_order": "antiferromagnetic"}, "notes_on_the_results": {"notes": ["The basins leave out 2% of the cell, where the density is under 0.001 electrons per bohr³.", "The remaining notes are on the crystal's structure and ground state.", "Its volume ends 5% smaller than in the measured structure from which it began. The calculation leaves out thermal and zero-point expansion."]}, "run_times": {"this_property": ["Our DFT code, r²SCAN+rVV10 single point with Bader charges (132 atoms, 36 k-points, spin-polarised): 2.9 min on 16 vCPUs (AMD EPYC)."]}}